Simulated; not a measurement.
{"formula": "BaMn(CO3)F2", "space_group": "P6_3/m", "property": "relaxed structure and formation energy", "method": {"name": "r²SCAN+U (U = 1.7 eV on Mn)", "program": "dft", "known_error": "On oxides and halides with a U in our tests, it missed measured formation enthalpies by 0.03 eV per atom and volumes by 1% on average. Its competing phases and elements may have used any of our builds. Put on one zero, their energies agreed within 0.13 meV per atom in nine of ten, but about one magnetic run in fifty ended in another state."}, "notes": ["A learned potential took the relaxation's first steps, and DFT finished it. No distortion of lower symmetry was looked for, except any that an order of spins or orbitals brings, so the crystal may be unstable against one.", "The hull is built from a list of measured and predicted phases of these elements, in the same method. Most of those were relaxed by a learned potential and then loosely by DFT, which in a few left the potential's cell as it was.", "The energies of the metals with a U, and of O₂, F₂ and Cl₂, each have a shift that is fitted to measured formation enthalpies.", "In our tests on fluorides of Cr and Co, the method favoured the metal's higher valence by about 0.2 eV per metal atom, which bears on the energy above the hull.", "Our list of phases has no other structure of this formula, so none was compared.", "Its gap is called direct or indirect in the zone of the magnetic cell, which is twice as large as the crystal's primitive cell and folds its bands.", "In our tests on oxides of divalent Mn or Ni, the gap in r²SCAN with a U was mostly too narrow, by up to 1.8 eV.", "r²SCAN+U can choose the wrong magnetic order, or give one to a crystal that really has none."], "values": {"formation_energy_eV_per_atom": -2.727, "energy_above_hull_meV_per_atom": 7, "band_gap_eV": 4.57, "gap_is_direct": false, "least_direct_gap_eV": 4.61, "density_g_per_cm3": 4.67, "volume_Å3_per_atom": 12.89, "magnetic_order": "antiferromagnetic", "kind_of_order_is_decided_in_this_method": true, "net_moment_μB_per_formula_unit": 0.0, "dimensions_of_bonding": 3, "is_polar": false, "nearest_neighbours_Å": {"C–O": 1.28, "Mn–F": 2.05, "Ba–F": 2.87}, "neighbours": {"Ba": "6 F at 2.87 Å and 6 O at 2.95 Å [BaF₆O₆ icosahedron]", "Mn": "2 F at 2.05 Å and 6 O (3 at 2.18 and 3 at 2.75 Å) [distorted MnF₂O₆ hexagonal bipyramid]", "C": "3 O at 1.28 Å", "O": "1 C at 1.28 Å, 2 Mn at 2.18 and 2.75 Å and 2 Ba at 2.95 Å", "F": "1 Mn at 2.05 Å and 3 Ba at 2.87 Å"}, "shortest_distances_of_other_pairs_Å": {"Mn–C": 2.84, "Ba–Mn": 3.76}, "lowest_mixture_of_other_formulas": [{"formula": "MnCO3", "space_group": "R-3c", "share_of_atoms": 0.625, "formation_energy_eV_per_atom": -1.855, "structure_is_from": "the Materials Project"}, {"formula": "BaF2", "space_group": "Fm-3m", "share_of_atoms": 0.375, "formation_energy_eV_per_atom": -4.197, "structure_is_from": "the Materials Project"}], "energy_above_that_mixture_meV_per_atom": 7}, "measured": ["Measured at an unlisted temperature: a = 4.912 Å and c = 9.919 Å (Ali et al., Solid State Sciences, 2002; COD 1100121). The relaxed volume is 0.5% smaller. In the measured cell, the relaxed fractional coordinates put every atom within 0.03 Å of its measured place.", "Measured: volume 12.95 Å³/atom (diffraction)."], "structure": {"cell": {"a": 4.916, "c": 9.856}, "sites": [["Ba", "2b", 0, 0, 0], ["Mn", "2c", "1/3", "2/3", 0.25], ["C", "2d", "2/3", "1/3", 0.25], ["O", "6h", 0.373, 0.128, 0.25], ["F", "4f", "1/3", "2/3", 0.042]], "relaxed_in": "r²SCAN+U (U = 1.7 eV on Mn)", "before_relaxation": {"source": "a measured one from the Crystallography Open Database", "space_group": "P6_3/m", "cell": {"a": 4.912, "c": 9.919}, "sites": [["Ba", "2b", 0, 0, 0], ["Mn", "2c", "1/3", "2/3", 0.25], ["C", "2d", "2/3", "1/3", 0.25], ["O", "6h", 0.3705, 0.1316, 0.25], ["F", "4f", "1/3", "2/3", 0.0447]]}}, "notes_on_the_results": {"notes": ["Through its 6 O and 6 F, Ba shares faces with 2 Ba and 6 Mn, edges with 6 Ba, and corners with 6 C. Through its 6 O and 2 F, Mn shares faces with 6 Ba, edges with 3 C, and corners with 6 Mn. Through its 3 O, C shares edges with 3 Mn, and corners with 6 Ba.", "The formation energy is relative to bcc Ba, Mn's fitted energy, graphite, O₂'s fitted energy and F₂'s fitted energy.", "The relaxed crystal is itself among the listed phases, one from the Materials Project, and the Materials Project or the COD lists a sample in its space group.", "Occupations of the d shells' natural orbitals, out of 1 for each spin, with U = 1.7 eV on Mn: Mn, majority 1.00 × 3, 0.99 × 2 and minority 0.09, 0.05 × 2, 0.03 × 2."]}, "run_times": {"relaxation_and_ground_state": ["r²SCAN+U single point, 6 runs (16 atoms, spin-polarised): from 13 s (75 k-points, light settings) to 18 s (144 k-points, light settings) on 4 vCPUs, summing to 93 s.", "r²SCAN+U single point, 6 runs (spin-polarised): from 8 s (32 atoms, 50 k-points, light settings) to 28 s (32 atoms, 128 k-points) on 16 vCPUs (AMD EPYC), summing to 90 s.", "r²SCAN+U relaxation (16 atoms, 75 k-points, spin-polarised, 6 steps): 11 s on 16 vCPUs (AMD EPYC).", "r²SCAN+U single point with band energies, 3 runs (32 atoms, 128 k-points, spin-polarised): from 35 s (bands at 25 k-points) to 53 s (bands at 74 k-points) on 16 vCPUs (AMD EPYC), summing to 2.1 min.", "Together these used 67 vCPU-minutes."]}}